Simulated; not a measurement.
{"formula": "InCl", "space_group": "Cmcm", "property": "spin–orbit splittings at the band edges", "method": {"name": "r²SCAN with spin–orbit coupling", "program": "dft", "known_error": "In our tests on 11 semiconductors with no atom heavier than tellurium, r²SCAN's split-off energies were typically 5% under the measured ones (in Carrier and Wei, arXiv:cond-mat/0403409), while its gaps are usually too narrow, and its spin splittings have had only one test against measurement (Sakano et al., arXiv:1205.3005)."}, "notes": ["The bands, and so the gap, were made self-consistent with spin–orbit coupling, with no atom moved.", "The crystal has an inversion, which with time reversal keeps every level twofold, so no band's spins are split.", "Coordinates of k are in the reciprocal axes of the conventional cell.", "The remaining notes are on the crystal's structure and ground state.", "The gap of a halide in r²SCAN+rVV10 is typically 25 to 35% too narrow, by our tests."], "structure": {"cell": {"a": 4.187, "b": 12.122, "c": 4.434}, "sites": [["In", "4c", 0, 0.1075, 0.25], ["Cl", "4c", 0, 0.3395, 0.25]], "relaxed_in": "r²SCAN+rVV10", "starting_structure": "a calculated one from the Materials Project"}, "values": {"r²SCAN_gap_without_the_coupling_eV": 1.17, "r²SCAN_gap_with_the_coupling_eV": 1.15, "valence_top_at": "near k = (0.52, 0.02, 0)", "conduction_bottom_at": "near k = (0.42, 0, 0)", "valence_spin_splitting_meV": 0, "valence_spin_splitting_coefficient_α_eV_Å": 0, "conduction_spin_splitting_meV": 0, "conduction_spin_splitting_coefficient_α_eV_Å": 0}, "ground_state": {"method": "r²SCAN+rVV10", "program": "dft", "energy_above_hull_meV_per_atom": 7, "magnetic_order": "none"}, "notes_on_the_results": {"notes": ["Without the coupling, neither edge is a threefold level that lies clear of the other bands, so no split-off energy is given.", "The remaining notes are on the crystal's structure and ground state.", "The crystal's relaxation began in space group Cmc2_1 with 4 atoms in the primitive cell, and ended within 0.03 Å of the higher symmetry of space group Cmcm."]}, "run_times": {"this_property": ["r²SCAN single point, 2 runs (4 atoms): 5 s (100 k-points) and 8 s (324 k-points) on 4 vCPUs (AMD EPYC).", "r²SCAN single point with band energies, 3 runs (4 atoms, 100 k-points): from 5 s (bands at 31 k-points) to 7 s (bands at 106 k-points) on 4 vCPUs (AMD EPYC), summing to 17 s.", "r²SCAN+SOC single point with band energies (4 atoms, 100 k-points, with a search for the band edges over many further k-points): 6 s on 16 vCPUs (AMD EPYC).", "Together these used 3.6 vCPU-minutes."]}}